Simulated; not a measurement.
{"formula": "MgZrWO6", "space_group": "P4_2nm", "property": "band gap", "method": {"name": "HSE06, without phonons or spin–orbit coupling, but for the values that name the coupling", "program": "dft", "known_error": "In our tests on 25 oxides of early transition metals to which it gave 2 to 4 eV, HSE06 missed the measured gap, mostly an edge of absorption, by 0.4 eV on average, and was usually too wide."}, "notes": ["The change that spin–orbit coupling makes to the gap is from HSE06 made self-consistent with it."], "structure": {"cell": {"a": 4.75, "c": 9.275}, "sites": [["Mg", "2a", 0, 0, 0], ["Zr", "2a", 0, 0, 0.3316], ["W", "2a", 0, 0, 0.667], ["O", "4c", 0.1906, 0.1906, 0.5149], ["O", "4c", 0.1908, 0.1908, 0.8217], ["O", "4c", 0.2126, 0.2126, 0.1691]], "relaxed_in": "r²SCAN", "starting_structure": "a calculated one from the Alexandria database"}, "values": {"band_gap_eV": 3.86, "gap_type": "direct", "valence_top_at": "Γ", "conduction_bottom_at": "Γ", "least_direct_gap_eV": 3.86, "band_gap_with_spin_orbit_eV": 3.83, "least_direct_gap_with_spin_orbit_eV": 3.83}, "ground_state": {"method": "r²SCAN", "program": "dft", "energy_above_hull_meV_per_atom": 73, "band_gap_eV": 2.87, "band_gap_with_spin_orbit_eV": 2.83, "magnetic_order": "none"}, "run_times": {"this_property": ["HSE06 single point with band energies (18 atoms, 75 k-points, bands at 6 k-points): 32 s on 16 vCPUs (AMD EPYC).", "HSE06 single point (18 atoms, 18 k-points): 10 s on 16 vCPUs (AMD EPYC).", "HSE06+SOC single point (18 atoms, 18 k-points): 58 s on 16 vCPUs (AMD EPYC).", "Together these used 27 vCPU-minutes."]}}